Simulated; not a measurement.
{"material": "amorphous Si₈₂B₁₁Al₇ oxide", "family": "silicate glasses and oxynitrides", "design": {"base": "Si", "second": "B", "second_percent": 11, "third": "Al", "third_percent": 7, "fourth": null, "fourth_percent": 0, "nitrogen": 0}, "nominal_atomic_percent": {"Al": 2.41, "B": 3.78, "O": 65.64, "Si": 28.18}, "method": "One cell of this glass, which learned potentials quenched from the melt and DFT then relaxed. One cell's values scatter about the glass's. Springs kept the hot anions from pairing. So fast a quench leaves more disorder than a real glass has, and the composition may really crystallise or unmix. VASP then calculated the cells in r²SCAN+rVV10 at one k-point, without spin. A cell counts as relaxed if no force is over 0.15 eV/Å. A learned potential proposes how the ions follow a strain or a field, and directions in which it slides are pinned. That can leave one cell's modulus a fifth too high. The moduli are Voigt's averages, an upper bound. Neighbours are counted within 1.32 times the cation's usual distance to its three nearest anions, and their means are over the cations. The mean bond length averages each kind of bond's median. The formation energy is from the elements' crystals and molecules, whose runs had their own cutoff and k-meshes, with no correction. The electrons' responses are plain r²SCAN's. The spectrum is of independent electrons on a finer mesh, with the empty bands raised by HSE06's shift. Tauc's line is fitted where α is 30,000 to 200,000 per cm, and no gap is given where it ends well below the cells' lowest transitions. The index is at 633 nm, from ε∞ in a finite field, with that spectrum's dispersion.", "check_against_measurements": {"summary": "Against measurements on dense films and bulk glasses of oxides and oxynitrides, this method's mean error, and its root-mean-square error in a change, were: density 1% low and 5% (45 cases); Young's modulus 18% low and 21% (29 cases); index 1% high and 3% (34 cases); dielectric constant κ 3% low and 37% (76 cases); Tauc gap 13% low and 23% (31 cases, and 1 with no value). Over amorphous materials of all sorts, they were 1% high and 2% for 50 bond lengths, and 1% high and 13% for 53 coordination numbers. No formation energy or thermal conductivity was compared.", "properties": {"density": {"bar": "met", "least_change_taken_as_resolved": "12%"}, "Young's modulus": {"bar": "missed, with an error in a change of 21% (23% among films), against a bar of 11% and 64% for predicting no change", "least_change_taken_as_resolved": "26%"}, "refractive index": {"bar": "missed, with an error in a change of 4.1% among films, against a bar of 3.5% and 19% for predicting no change", "least_change_taken_as_resolved": "7%"}, "dielectric constant κ": {"bar": "missed, with an error in a change of 37% (45% among films), against a bar of 15% and 90% for predicting no change", "least_change_taken_as_resolved": "57%"}, "Tauc gap": {"bar": "missed, with an error in a change of 23%, against a bar of 9% and 39% for predicting no change", "least_change_taken_as_resolved": "26%"}, "mean bond length": {"bar": "missed, with an error in a change of 2.7% among films, against a bar of 2% and 22% for predicting no change", "least_change_taken_as_resolved": "4%"}, "mean coordination number": {"bar": "missed, with an error in a change of 13% (15% among films), against a bar of 10% and 69% for predicting no change", "least_change_taken_as_resolved": "17%"}}}, "atoms_in_the_cell": {"Al": 3, "B": 3, "O": 65, "Si": 28}, "density_g_per_cm3": 2.383, "youngs_modulus_gpa": 65.631, "mean_coordination": 3.941, "mean_bond_length_angstrom": 1.614, "formation_energy_ev_per_atom": -2.929, "bulk_modulus_gpa": 36.013, "shear_modulus_gpa": 27.431, "failures": [], "structure_from_the_learned_potential": {"cubic_cell_side_angstrom": 11.081, "positions_angstrom": {"Al": [[6.477, 10.954, 8.217], [4.781, 1.423, 1.73], [7.437, 2.703, 1.473]], "B": [[4.137, 9.426, 7.416], [8.879, 4.291, 3.172], [3.38, 0.605, 7.16]], "O": [[5.743, 11.038, 1.072], [3.074, 5.747, 2.933], [7.838, 10.58, 10.331], [0.581, 1.338, 8.505], [9.594, 3.607, 4.12], [8.572, 8.133, 9.814], [10.418, 3.771, 9.206], [10.294, 1.437, 5.409], [3.288, 3.576, 4.44], [5.061, 9.365, 2.99], [1.749, 5.703, 0.587], [4.722, 3.331, 9.428], [1.269, 0.692, 3.921], [5.23, 9.77, 8.096], [6.492, 5.83, 1.533], [7.188, 2.228, 10.895], [8.202, 2.898, 6.225], [5.893, 8.336, 0.701], [9.942, 0.05, 3.18], [6.477, 6.533, 10.001], [8.658, 3.778, 1.952], [8.801, 8.444, 5.637], [6.37, 1.418, 7.463], [10.224, 8.382, 3.352], [1.645, 10.697, 10.262], [1.969, 6.459, 7.266], [5.88, 2.597, 2.187], [8.324, 7.515, 1.781], [3.578, 0.674, 2.668], [3.937, 8.139, 7.025], [3.824, 6.021, 5.471], [6.602, 7.409, 3.683], [1.65, 3.092, 10.253], [8.0, 1.447, 4.079], [3.594, 1.155, 8.421], [6.3, 4.086, 7.517], [5.597, 2.748, 5.393], [7.544, 9.969, 3.324], [10.679, 1.408, 10.636], [10.953, 9.967, 5.306], [4.368, 5.811, 8.162], [1.499, 10.27, 1.77], [5.764, 0.641, 9.79], [1.495, 8.231, 10.964], [4.237, 6.271, 0.498], [8.345, 5.502, 3.537], [1.355, 5.253, 5.003], [8.723, 5.737, 8.865], [10.284, 10.108, 9.422], [0.115, 7.422, 5.614], [3.181, 10.347, 7.036], [7.244, 7.531, 7.579], [3.388, 1.333, 6.005], [7.826, 10.107, 7.508], [9.704, 9.399, 0.796], [10.738, 5.378, 7.194], [3.721, 3.643, 7.028], [3.642, 9.556, 0.595], [1.597, 1.835, 1.516], [3.806, 1.667, 0.043], [0.094, 6.284, 9.712], [6.318, 9.151, 5.522], [7.998, 0.845, 1.552], [3.311, 3.829, 1.188], [10.735, 6.993, 1.186]], "Si": [[10.264, 8.542, 4.972], [2.886, 5.158, 4.446], [0.243, 2.537, 9.616], [9.094, 9.534, 10.365], [7.715, 6.99, 9.033], [8.351, 0.253, 3.031], [10.909, 0.263, 4.483], [9.041, 2.358, 4.975], [2.046, 9.66, 0.366], [3.138, 5.432, 1.343], [5.786, 6.732, 0.368], [4.535, 1.725, 9.579], [10.273, 5.325, 8.745], [7.446, 6.506, 2.659], [6.657, 2.749, 6.645], [9.793, 8.125, 1.826], [3.999, 2.794, 5.668], [7.542, 8.82, 6.603], [6.998, 0.642, 0.035], [4.795, 4.258, 8.078], [2.484, 2.66, 0.469], [6.37, 8.987, 3.917], [0.738, 6.805, 0.02], [0.754, 6.107, 6.257], [3.555, 6.611, 6.982], [1.989, 0.579, 2.499], [5.043, 9.527, 1.373], [0.254, 0.212, 9.676]]}}, "structure_relaxed_by_dft": {"cubic_cell_side_angstrom": 11.056, "positions_angstrom": {"Al": [[6.511, 10.931, 8.25], [4.772, 1.425, 1.729], [7.439, 2.731, 1.435]], "B": [[4.158, 9.4, 7.424], [8.889, 4.306, 3.15], [3.368, 0.586, 7.155]], "O": [[5.741, 11.015, 1.073], [3.1, 5.744, 2.936], [7.812, 10.573, 10.26], [0.587, 1.324, 8.463], [9.603, 3.622, 4.103], [8.524, 8.108, 9.786], [10.377, 3.743, 9.183], [10.275, 1.447, 5.413], [3.308, 3.555, 4.427], [5.025, 9.339, 2.969], [1.72, 5.682, 0.626], [4.683, 3.321, 9.436], [1.27, 0.667, 3.936], [5.24, 9.777, 8.113], [6.469, 5.818, 1.539], [7.222, 2.245, 10.835], [8.205, 2.936, 6.218], [5.877, 8.31, 0.676], [9.913, 0.057, 3.184], [6.457, 6.481, 9.97], [8.668, 3.787, 1.928], [8.744, 8.417, 5.589], [6.418, 1.416, 7.483], [10.198, 8.38, 3.327], [1.637, 10.664, 10.23], [1.97, 6.488, 7.23], [5.884, 2.605, 2.144], [8.265, 7.546, 1.781], [3.573, 0.683, 2.672], [3.999, 8.112, 7.024], [3.851, 5.991, 5.475], [6.574, 7.406, 3.697], [1.633, 3.069, 10.235], [7.989, 1.486, 4.064], [3.569, 1.154, 8.41], [6.285, 4.082, 7.535], [5.61, 2.728, 5.408], [7.498, 9.979, 3.317], [10.637, 1.376, 10.596], [10.902, 9.937, 5.315], [4.332, 5.79, 8.178], [1.504, 10.228, 1.772], [5.746, 0.659, 9.792], [1.485, 8.198, 10.945], [4.215, 6.244, 0.482], [8.348, 5.518, 3.517], [1.381, 5.236, 4.992], [8.705, 5.72, 8.822], [10.259, 10.059, 9.358], [0.082, 7.382, 5.583], [3.174, 10.298, 7.046], [7.2, 7.505, 7.549], [3.392, 1.308, 5.992], [7.832, 10.073, 7.496], [9.67, 9.401, 0.77], [10.741, 5.335, 7.173], [3.718, 3.623, 7.018], [3.642, 9.547, 0.558], [1.564, 1.815, 1.528], [3.779, 1.646, 0.064], [0.1, 6.249, 9.682], [6.275, 9.165, 5.518], [7.988, 0.856, 1.533], [3.291, 3.806, 1.199], [10.66, 6.978, 1.155]], "Si": [[10.219, 8.514, 4.95], [2.913, 5.139, 4.441], [0.234, 2.512, 9.583], [9.063, 9.513, 10.31], [7.682, 6.959, 8.998], [8.323, 0.279, 3.024], [10.879, 0.261, 4.492], [9.038, 2.386, 4.966], [2.042, 9.629, 0.357], [3.127, 5.412, 1.349], [5.765, 6.704, 0.358], [4.501, 1.712, 9.576], [10.251, 5.294, 8.714], [7.415, 6.512, 2.663], [6.67, 2.751, 6.662], [9.747, 8.128, 1.806], [4.006, 2.769, 5.661], [7.505, 8.801, 6.581], [6.994, 0.662, 0.029], [4.773, 4.244, 8.086], [2.456, 2.641, 0.484], [6.33, 8.989, 3.911], [0.721, 6.775, 0.022], [0.76, 6.092, 6.233], [3.565, 6.601, 6.976], [1.983, 0.563, 2.509], [5.034, 9.507, 1.349], [0.249, 0.19, 9.627]]}}, "run_times": ["melt and quench on the learned potential PET-MAD-S 1.6 (with VASP's single points, to correct its pressure), 6 runs (99 atoms): 3,811 to 8,782 s each on 4 vCPUs (AMD EPYC, Intel Xeon).", "r²SCAN+rVV10 relaxation in VASP, 6 runs (99 atoms): 194 to 1,673 s each on 16 vCPUs (AMD EPYC, Intel Xeon).", "r²SCAN response to a field in VASP, 4 runs (99 atoms): 1,489 to 2,009 s each on 16 vCPUs (AMD EPYC).", "r²SCAN+rVV10 force constants in VASP, 4 runs (99 atoms): 499 to 813 s each on 16 vCPUs (AMD EPYC).", "r²SCAN+rVV10 elastic constants in VASP, 6 runs (99 atoms): 517 to 2,371 s each on 16 vCPUs (AMD EPYC, Intel Xeon).", "HSE06 levels in VASP, 4 runs (99 atoms): 112 to 212 s each on 16 vCPUs (AMD EPYC).", "r²SCAN optical spectrum in VASP, 4 runs (99 atoms): 604 to 718 s each on 16 vCPUs (AMD EPYC).", "r²SCAN response to a field in VASP (again, by damped steps, as the Born charges had missed their sum rule), 2 runs (99 atoms): 943 to 2,030 s each on 16 vCPUs (AMD EPYC, Intel Xeon)."]}